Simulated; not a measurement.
{"formula": "CaP3", "space_group": "P-1", "property": "surface energy and work function", "of": {"face": "(1 0 0)", "terminations": ["P, with P at 1.07 Å beneath it as cut", "Ca, with P at 1.05 Å beneath it as cut"]}, "method": {"name": "r²SCAN on a slab", "program": "our DFT code", "known_error": "In our r²SCAN tests, work functions were 0.2 eV too low on average and up to 0.7 (37 faces of 16 crystals), and five elements' mean surface energies within 21% of measurement; compounds' are untested."}, "notes": ["The surface stress is rough: in our test on one face of a metal, it went from 0.8 to 1.9 N/m with the mesh and the thickness.", "The cut breaks 16.6 Ca–P (2.93 to 3.07 Å) and 3.3 P–P (2.18 Å) bonds per nm², for the two new faces together.", "The slab's two sides differ, so its energy and stress are their means, and any pair of numbers is in the order of the terminations.", "The slab is bare and stoichiometric. A learned potential (PET-OMat) chose its cut and starting positions, from which r²SCAN relaxed it, with its middle held. A reconstruction may have been missed, and no other thickness was tried."], "caution": "Some of these results are doubtful; see the notes after them.", "values": {"mean_surface_energy_J_per_m2": 0.73, "work_function_eV": null, "mean_tensile_surface_stress_averaged_over_directions_N_per_m": 1.0, "outer_atoms_move_out_from_slab_middle_A": [{"P": -0.57}, {"Ca": -0.48}]}, "structure": {"cell": {"a": 5.592, "b": 5.658, "c": 5.682, "alpha": 69.72, "beta": 79.83, "gamma": 75.07}, "sites": [["Ca", "2i", 0.1775, 0.1404, 0.1447], ["P", "2i", 0.0993, 0.2999, 0.5967], ["P", "2i", 0.3729, 0.675, 0.8933], ["P", "2i", 0.4936, 0.3036, 0.4994]], "relaxed_in": "r²SCAN", "starting_structure": "a calculated one from the Materials Project", "slab": {"atoms": 24, "thickness_A": 16.1, "surface_cell": {"a": 5.66, "b": 5.68, "gamma": 69.7}}}, "ground_state": {"method": "r²SCAN", "program": "our DFT code", "energy_above_hull_meV_per_atom": 0, "magnetic_order": "none"}, "repeats": [{"of": "a slab", "report": ["Where the record gives no value, any figure that this repeat has for it isn't a value either.", "VASP repeated this slab, with its atoms where our DFT code left them. Its figures, with our DFT code's in brackets, are: surface energy 0.73 J/m² (0.73 J/m²); surface stress 1.0 N/m (1.0 N/m).", "The two codes' agreement wouldn't mend a figure that has failed a check.", "Its runs were for 2 slabs together."]}], "notes_on_the_results": {"notes": ["The crystal has next to no gap, but the slab has one of 0.50 eV, and its Fermi level is taken at the middle of that. So its levels are unreliable, and aren't given as values.", "Relaxing forms new P–P bonds of 2.25 Å in place of severed ones.", "It moves P atoms by up to 1.7 Å, so the values are of a face that has rearranged, and may no longer end as it was cut.", "Another cut of this face gives 0.81 J/m², as the mean of its two sides.", "The remaining notes are on the crystal's structure and ground state.", "The ground state's bands, in r²SCAN, touch or overlap only slightly, and that functional can close a real gap."]}, "run_times": {"this_property": ["The learned potential PET-OMat, first guess at the structure, which DFT may not use (8 atoms): 17 s on 4 vCPUs (AMD EPYC).", "The learned potential PET-OMat, screening and relaxations of candidate slabs, 3 runs (at most 128 atoms): from 47 s (1 face) to 3.6 min (15 faces) on 16 vCPUs (AMD EPYC), summing to 5.2 min.", "Our DFT code, r²SCAN relaxation in a fixed cell, 5 runs (cell with vacuum): from 33 s (24 atoms, 49 k-points, 7 steps) to 92 s (48 atoms, 24 k-points, 7 steps) on 16 vCPUs (AMD EPYC), summing to 4.3 min.", "Our DFT code, r²SCAN single point, 9 runs: from 21 s (8 atoms, 1,300 k-points) to 90 s (48 atoms, 54 k-points, cell with vacuum) on 16 vCPUs (AMD EPYC), summing to 6.3 min.", "Our DFT code, r²SCAN single point with band energies, 4 runs (24 atoms, 100 k-points, bands at 38 k-points, cell with vacuum): 47 to 68 s each on 16 vCPUs (AMD EPYC), summing to 4.1 min.", "Together these used 5.3 vCPU-hours.", "These runs were for 5 cuts of its faces together."]}}